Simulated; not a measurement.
{"formula": "CeTcPH", "space_group": "P4/nmm", "property": "orbital make-up of the electronic states", "method": {"name": "r²SCAN, with Löwdin's projections of the states", "program": "our DFT code", "known_error": "In our tests on 61 crystals, our DFT code and VASP agreed within 0.05 eV on a centre and 1 point on a share nine times in ten, but another choice of orbitals often changes a share by 10 to 60% of itself, and typically moves a centre by 0.1 eV, or by 0.3 for an early metal's d and 0.7 for a metal's p."}, "notes": ["Our DFT code projects the states on free atoms' orbitals, made orthogonal by Löwdin's method, and our own script averages over energy, so counts and shares are approximate.", "A shell's centre is the mean energy of the middle 80% of its filled states, over all its element's atoms, and its marks are the means around their 10% and 90% points. Its count includes its share of the bonds, so a formally empty shell has one too.", "Energies are from the Fermi level, and states are counted down to −12 eV, or −17 for Ce 5d and P 3p. A shell may have gaps between its marks, so its centre is a mean and needn't be a level. Weight in a distant band can pull a mark far out, and the centre too.", "Densities of states are of both spins, and are converged to about 5%, except beside narrow peaks and in dips. Those at the Fermi level are averaged over about 0.1 eV, so beside a steep edge they take in its tail.", "The rest of the states lies in shells that aren't named, such as most elements' outer s, or in no orbital, as between the atoms. Most metals' empty p shells aren't projected on, so their neighbours' counts and shares take in part of that weight.", "The d shell of Ce is wide enough to take in part of the neighbours' states, so its weight in the filled states and at the Fermi level can be too high.", "These states are calculated without spin–orbit coupling, which would split Ce 4f.", "The remaining notes are on the crystal's structure and ground state.", "r²SCAN leaves the 4f electron of trivalent Ce at the Fermi level, which can make an insulator a metal. A partly filled 4f shell has several states in r²SCAN, and a calculation can end in one that is up to 0.1 eV per atom above the lowest.", "r²SCAN can give a metal moments that are too large, or that the real one lacks, and can choose the wrong order."], "caution": "The crystal's structure or ground state is in some doubt; see the notes after the results.", "values": {"filled_shells": {"Ce 5d": {"electrons_per_atom": 2.1, "centre_eV": -3.21, "lower_mark_eV": -6.9, "upper_mark_eV": -0.5}, "Ce 4f": {"electrons_per_atom": 1.2, "centre_eV": -0.55, "lower_mark_eV": -2.5, "upper_mark_eV": -0.1}, "Tc 4d": {"electrons_per_atom": 6.3, "centre_eV": -2.53, "lower_mark_eV": -5.8, "upper_mark_eV": -0.6}, "P 3p": {"electrons_per_atom": 3.4, "centre_eV": -4.35, "lower_mark_eV": -5.8, "upper_mark_eV": -2.3}, "H 1s": {"electrons_per_atom": 1.1, "centre_eV": -4.46, "lower_mark_eV": -5.7, "upper_mark_eV": -3.0}}, "states_at_the_fermi_level_per_eV_per_atom": 0.69, "mean_states_per_eV_per_atom_in_ranges_from_the_fermi_level": {"−1.5 to 0 eV": 0.71, "−0.3 to 0 eV": 0.65, "0 to 0.3 eV": 0.86, "0 to 1.5 eV": 2.16}, "shares_at_the_fermi_level_percent": {"Ce 4f": 52, "Tc 4d": 27, "Ce 5d": 13, "P 3p": 3, "H 1s": 1, "the rest": 4}, "states_at_the_fermi_level_per_eV_per_atom_of_its_element": {"Ce 5d": 0.36, "Ce 4f": 1.44, "Tc 4d": 0.76, "P 3p": 0.095, "H 1s": 0.014}}, "structure": {"origin_choice": 2, "cell": {"a": 4.105, "c": 7.483}, "sites": [["Ce", "2c", 0.25, 0.25, 0.327], ["Tc", "2a", 0.75, 0.25, 0], ["P", "2c", 0.25, 0.25, 0.8432], ["H", "2b", 0.75, 0.25, 0.5]], "relaxed_in": "r²SCAN", "starting_structure": "a calculated one from the Alexandria database"}, "ground_state": {"method": "r²SCAN", "program": "our DFT code", "energy_above_hull_meV_per_atom": 19, "magnetic_order": "ferromagnetic", "kind_of_order_is_decided_in_this_method": false}, "notes_on_the_results": {"notes": ["Within 1.5 eV of the Fermi level the density of states, per eV and atom and averaged over about 0.1 eV, is highest (3.98) at +1.35 eV. Within 1.5 eV of the Fermi level it is lowest (0.56) at −1.30 eV.", "The remaining notes are on the crystal's structure and ground state.", "The magnetic order is undecided, since the lowest states are too close to rank with confidence."]}, "run_times": {"this_property": ["Our DFT code, r²SCAN single point with density of states (8 atoms, 405 k-points, 2,304-point k-mesh for the density of states, spin-polarised): 23 s on 16 vCPUs (Intel Xeon)."]}}